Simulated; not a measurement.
{"fragment": "SiH2(CH3)2", "formula": "SiC2H8", "face": "W(110)", "about": "Part of a network of reactions for the thermal atomic layer deposition of W on itself. The slab was cut from the crystal at rev-vdW-DF2's lattice (a = 3.172 Å), and is 6.7 Å thick, with its lowest 50% of atoms held. In rev-vdW-DF2's tests of this slab with Cl, CO and an adatom, a finer k-mesh than the energies' moved an energy of adsorption by up to 0.04 eV (2.1%), a wider cell (where the site was the same) by 0.010 eV (0.5%), and more held layers by 0.02 eV (0.8%), where the percentages are of those energies' mean size.", "method": "Plane-wave PAW DFT. rev-vdW-DF2 made the structures and vibrations, from starts that learned potentials proposed, and r²SCAN+rVV10, optB88-vdW and RPBE are single points on those structures. optB88-vdW is close kin to rev-vdW-DF2, so their agreement shows little, and RPBE has no dispersion, so it binds large fragments too weakly. A star marks what is adsorbed. Each fragment is alone in its cell on a clean face, where a film that grows is crowded and rough. Energies are electronic, with no zero-point energy unless they say so. The slab is W64, with its lowest 32 atoms held, in a cell of 1.14 nm² by 25 Å, with a dipole correction. Its k-mesh is 3×3 for structures and 3×3 for energies, which are extrapolated from a Gaussian smearing of 0.2 eV. Each energy had a search for lower electronic states. rev-vdW-DF2's also tested for a magnet, and the other methods have spin only where it found one. Free molecules and solids were relaxed in rev-vdW-DF2 too, in cells and meshes of their own, and each method has one cutoff for them and the slab. Atoms count as bonded within 1.22 times the sum of their covalent radii plus 0.1 Å, and hollows of different stacking aren't told apart. Wavenumbers are with the slab held still, so by the reduced mass the stretch of a bond to one of its atoms is too low, by up to about half where that atom is much the lighter.", "search": "The learned potential PET-MAD relaxed 112 starts, which were made by bringing the free molecule down onto the face, and as that could put its centre on the slab, 48 more that were docked. It then tried 64 changes to the lowest. Another learned potential relaxed 144 more starts. DFT relaxed 3 of the proposed structures.", "known_errors": ["Against 9 binding energies of H, O and small molecules on Ru, Rh and Ir, derived from measurements, the mean absolute error was 0.33 eV (29% of the mean size) in rev-vdW-DF2, 0.49 (43%) in r²SCAN+rVV10, 0.33 (29%) in optB88-vdW and 0.29 (25%) in RPBE. In rev-vdW-DF2, all of them were too strong. RPBE's error is mostly that of NH₃ and two alkanes, which it binds too weakly or not at all. In rev-vdW-DF2, 7 differences between them of over 0.2 eV (0.61 on average) were 25% off, and 100% had the right sign. So rev-vdW-DF2 missed our pass mark (0.2 eV and 25%, with differences under 50% off and 85% right in sign). Trends between faces are barely tested. No measured case had a halogen, a precursor or a large ligand, or was on Mo or a compound.", "A random 75 early fragments were searched again, about three times as hard and from another seed. In rev-vdW-DF2 that found a state over 0.1 eV lower (3% of a mean formation energy) in 6 of them, by at most 0.8 eV. The larger ones among them had had about 50 to 65 starts on PET-MAD, where later ones have 112."], "first_starts_that_became_something_else_on_PET-MAD": {"SiH(CH3)2* + H*": 34}, "adsorption_energy_eV": {"reaction": "SiH2(CH3)2(g) → SiH2(CH3)2*", "rev-vdW-DF2": -2.31, "r²SCAN+rVV10": -2.74, "optB88-vdW": -2.14, "RPBE": -1.39, "range": "1.35 eV, 63% of their mean size (0.60 eV without RPBE)", "signs": "agree"}, "formation_energy_eV": {"reaction": "2 CH4(g) + SiH4(g) → SiH2(CH3)2* + 2 H2(g)", "rev-vdW-DF2": -1.84, "r²SCAN+rVV10": -2.24, "optB88-vdW": -1.68, "RPBE": -0.74, "range": "1.50 eV, 92% of their mean size (0.56 eV without RPBE)", "signs": "agree"}, "desorption": {"about": "Whole, by detailed balance with an ideal gas, assuming that every collision sticks with no barrier, on 15 sites a nm². It may react sooner. The adsorbate's atoms vibrate harmonically on a rigid slab, with imaginary modes and those under 50 cm⁻¹ raised to that, which understates the entropy of what is loosely bound.", "°C": [200, 300, 400], "rev-vdW-DF2_zero_point_change_on_adsorbing_eV": -0.05, "free_energy_of_adsorption_at_10_Pa_eV": {"rev-vdW-DF2": [-1.09, -0.83, -0.57], "r²SCAN+rVV10": [-1.51, -1.25, -0.99], "optB88-vdW": [-0.92, -0.66, -0.4], "RPBE": [-0.16, 0.1, 0.36]}, "log10_rate_constant_per_s": {"rev-vdW-DF2": [-7.5, -3.3, -0.3], "r²SCAN+rVV10": [-12.1, -7.0, -3.5], "optB88-vdW": [-5.7, -1.8, 0.9], "RPBE": [2.3, 4.9, 6.6], "range": [14.4, 11.9, 10.1], "range_without_RPBE": [6.4, 5.2, 4.4]}}, "in_rev-vdW-DF2": {"bonded": "Si to 3 W; H to 1 W (×2)", "bonds_to_the_slab_Å": {"Si5–W(s)": [2.6, 2.6, 2.9], "H6–W(s)": [1.81], "H7–W(s)": [1.81]}, "own_bonds_Å": {"C1–Si5": 1.91, "Si5–H6": 1.75, "Si5–H7": 1.75, "Si5–C8": 1.89}, "bader_charge_e": -0.52, "bader_charges_e": {"C1": -0.71, "Si5": 1.85, "C8": -0.69}, "work_function_eV": {"clean": 5.02, "with_it": 4.48}, "d_band_centre_of_the_bonded_atoms_when_clean_eV": 0.0, "largest_move_of_a_slab_atom_Å": 0.07, "wavenumbers_cm-1": "55 107 118 139 169 191 229 247 286 449 479 611 661 710 717 758 806 956 1056 1228 1268 1310 1389 1395 1399 1626 1644 2640 2928 2947 3006 3017 3019", "poses_and_their_eV_above_it_on_the_structures_mesh": [["Si to 3 W; H to 1 W (×2)", 0.0], ["Si to 2 W; H to 1 W (×2)", 0.07]], "structure_Å": "C1 0.00 0.00 2.85; H2 -0.43 -0.81 3.46; H3 0.75 -0.53 2.19; H4 0.61 0.67 3.47; Si5 -1.43 1.01 2.09; H6 -2.52 -0.34 1.86; H7 -0.52 2.49 1.86; C8 -2.40 1.70 3.56; H9 -2.79 0.87 4.18; H10 -3.26 2.30 3.22; H11 -1.76 2.34 4.18; W(s) 0.24 -0.17 0.05; W(s) -0.71 2.47 0.06; W(s) -2.56 -0.15 0.06"}, "run_times": ["a search for a fragment's poses with the learned potential PET-MAD (75 atoms): 676 s on 16 vCPUs (AMD EPYC).", "relaxations with a learned potential, and not DFT (75 atoms): 24 s on one shared H100.", "rev-vdW-DF2 relaxation of a slab, 4 runs (64 to 75 atoms): 78 to 321 s each on 16 vCPUs (AMD EPYC, Intel Xeon).", "rev-vdW-DF2 single point on a slab, with a search for lower electronic states, 4 runs (64 to 75 atoms): 122 to 1,275 s each on 16 vCPUs (AMD EPYC, Intel Xeon).", "r²SCAN+rVV10 single point on a slab, with a search for lower electronic states, 2 runs (64 to 75 atoms): 151 to 230 s each on 16 vCPUs (AMD EPYC, Intel Xeon).", "optB88-vdW single point on a slab, with a search for lower electronic states, 2 runs (64 to 75 atoms): 45 to 232 s each on 16 vCPUs (AMD EPYC, Intel Xeon).", "RPBE single point on a slab, with a search for lower electronic states, 2 runs (64 to 75 atoms): 29 to 59 s each on 16 vCPUs (AMD EPYC, Intel Xeon).", "rev-vdW-DF2 force constants of an adsorbate by finite differences in the DFT code, 2 runs (75 atoms): 905 to 3,251 s each on 16 vCPUs (AMD EPYC, Intel Xeon)."]}